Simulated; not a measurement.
{"formula": "Ta3InC2", "space_group": "P6_3/mmc", "property": "relaxed structure and formation energy", "method": {"name": "r²SCAN", "program": "dft", "known_error": "On alloys and other crystals with few anions or none in our tests, it missed measured formation enthalpies by 0.05 eV per atom and volumes by 1.5% on average. Its competing phases and elements may have used any of our builds. Put on one zero, their energies agreed within 0.13 meV per atom in nine of ten, but about one magnetic run in fifty ended in another state."}, "notes": ["A learned potential took the relaxation's first steps, and DFT finished it. No distortion of lower symmetry was looked for, except any that an order of spins or orbitals brings, so the crystal may be unstable against one.", "The values with spin–orbit coupling rest on a further run, with no atom moved. All the others leave it out.", "The hull is built from a list of measured and predicted phases of these elements, in the same method. Most of those were relaxed by a learned potential and then loosely by DFT, which in a few left the potential's cell as it was.", "In our tests the cohesive energies of 22 transition metals missed by 0.4 eV per atom on average, and a compound carries its elements' errors in proportion.", "The states at the Fermi level are averaged over about 0.1 eV.", "A label such as Ta1 counts that element's sites, in the structure's order.", "Our list of phases has no other structure of this formula, so none was compared."], "structure": {"cell": {"a": 3.119, "c": 19.892}, "sites": [["Ta", "2a", 0, 0, 0], ["Ta", "4f", "1/3", "2/3", 0.1281], ["In", "2b", 0, 0, 0.25], ["C", "4f", "1/3", "2/3", 0.5657]], "relaxed_in": "r²SCAN", "before_relaxation": {"source": "a calculated one from the Open Quantum Materials Database", "space_group": "P6_3/mmc", "cell": {"a": 3.136, "c": 19.975}, "sites": [["Ta", "2a", 0, 0, 0], ["Ta", "4f", "1/3", "2/3", 0.1277], ["In", "2b", 0, 0, 0.25], ["C", "4f", "1/3", "2/3", 0.5658]]}}, "values": {"formation_energy_eV_per_atom": -0.567, "energy_above_hull_meV_per_atom": 25, "cohesive_energy_eV_per_atom": 7.48, "band_gap_eV": 0.0, "states_at_fermi_level_per_eV_per_atom": 0.11, "unenhanced_sommerfeld_coefficient_mJ_per_K2_per_mol_of_atoms": 0.25, "density_g_per_cm3": 13.51, "volume_Å3_per_atom": 13.96, "magnetic_order": "none", "formation_energy_with_spin_orbit_eV_per_atom": -0.567, "band_gap_with_spin_orbit_eV": 0.0, "states_at_fermi_level_with_spin_orbit_per_eV_per_atom": 0.1, "dimensions_of_bonding": 3, "is_polar": false, "nearest_neighbours_Å": {"Ta–C": 2.19, "Ta–In": 3.02}, "neighbours": {"Ta1": "6 C at 2.22 Å and 12 Ta at 3.12 Å [TaC₆ octahedron]", "Ta2": "3 C at 2.19 Å, 3 In at 3.02 Å and 9 Ta at 3.12 Å", "In": "6 Ta at 3.02 Å and 6 In at 3.12 Å [anticuboctahedron]", "C": "6 Ta (3 at 2.19 and 3 at 2.22 Å) [CTa₆ octahedron]"}, "lowest_mixture_of_other_formulas": [{"formula": "Ta4C3", "space_group": "R-3m", "share_of_atoms": 0.583, "formation_energy_eV_per_atom": -0.715, "structure_is_from": "our own calculations"}, {"formula": "Ta2C", "space_group": "P-3m1", "share_of_atoms": 0.25, "formation_energy_eV_per_atom": -0.698, "structure_is_from": "the Materials Project"}, {"formula": "In", "share_of_atoms": 0.167}], "energy_above_that_mixture_meV_per_atom": 25}, "notes_on_the_results": {"notes": ["Through its 6 C, Ta1 shares edges with 12 Ta, and corners with 6 Ta (Ta–C–Ta 179°). Through its 3 C, Ta2 shares edges with 3 Ta, and corners with 9 Ta (Ta–C–Ta 91 to 179°). That count leaves out In.", "The formation energy is relative to bcc Ta, tetragonal In and graphite.", "The relaxed crystal is itself among the listed phases, one built by analogy with a form of Ta₃AlC₂.", "No lower state came from starting with parallel spins.", "It has no gap, as the valence and conduction bands overlap, by at least 0.41 eV.", "With spin–orbit coupling it has no gap, as the valence and conduction bands overlap by at least 0.22 eV. Without it there is none, as they overlap by at least 0.41 eV. The two overlaps come from different k-points, so a change in them needn't all be the coupling's."]}, "run_times": {"relaxation_and_ground_state": ["The learned potential PET-MAD, first guess at the structure, which DFT may not use (12 atoms): 12 s on 4 vCPUs (AMD EPYC).", "r²SCAN single point, 5 runs (12 atoms): from 7 s (242 k-points, light settings) to 15 s (242 k-points, spin-polarised, light settings) on 4 vCPUs (AMD EPYC), summing to 58 s.", "r²SCAN relaxation, 2 runs (12 atoms): 9 s (768 k-points, 4 steps) and 10 s (288 k-points, 6 steps) on 16 vCPUs (AMD EPYC).", "r²SCAN single point with band energies, 2 runs (12 atoms, 338 k-points): 7 s (bands at 153 k-points) and 13 s (bands at 446 k-points) on 16 vCPUs (AMD EPYC).", "r²SCAN single point with band energies, 2 runs (12 atoms, 338 k-points, bands at 28 k-points): 13 to 14 s each on 4 vCPUs (AMD EPYC).", "r²SCAN single point with density of states (12 atoms, 162 k-points, 1,296-point k-mesh for the density of states): 16 s on 4 vCPUs (AMD EPYC).", "r²SCAN+SOC single point with density of states (12 atoms, 162 k-points, 1,296-point k-mesh for the density of states): 58 s on 16 vCPUs (AMD EPYC).", "r²SCAN+SOC single point with band energies (12 atoms, 162 k-points, bands at 11 k-points): 11 s on 16 vCPUs (AMD EPYC).", "Together these used 36 vCPU-minutes."]}}